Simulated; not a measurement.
{"formula": "Sc2Cr4Al3C3", "space_group": "C2/c", "property": "surface energy and work function", "of": {"face": "(2 0 -1)", "terminations": ["C, with Cr at 0.16 Å, Cr at 0.64 Å, C at 0.78 Å and Sc at 0.88 Å beneath it as cut", "Cr, with Cr at 0.47 Å, C at 0.62 Å and Sc at 0.72 Å beneath it as cut"]}, "method": {"name": "r²SCAN on a slab", "program": "dft", "known_error": "In our r²SCAN tests on four faces of Fe and Ni, work functions were 0.25 to 1.0 eV too low, and Fe's mean surface energy matched measurement; other magnets' are untested."}, "notes": ["The slab was started in the crystal's magnetic order, and no other was tried at the face.", "The surface stress is rough: in our test on one face of a metal, it went from 0.8 to 1.9 N/m with the mesh and the thickness.", "The moments are sizes, for each element's outermost atoms, however deep those lie. Each is within a sphere whose radius is about 0.4 of its atom's shortest bond, so a change in that bond at the face changes the value by that alone.", "The slab's two sides differ, so its energy and stress are their means, and any pair of numbers is in the order of the terminations.", "The slab is bare and stoichiometric. A learned potential (PET-OMat) chose its cut and starting positions, from which r²SCAN relaxed it, with its middle held. A reconstruction may have been missed, and no other thickness was tried.", "The remaining notes are on the crystal's structure and ground state.", "r²SCAN can give a metal moments that are too large, or that the real one lacks, and can choose the wrong order."], "values": {"mean_surface_energy_J_per_m2": 2.36, "work_function_eV": [4.04, 3.71], "mean_tensile_surface_stress_averaged_over_directions_N_per_m": 0.7, "outer_atoms_move_out_from_slab_middle_A": [{"C": -0.14}, {"Cr": -0.12}], "moment_within_spheres_of_topmost_atoms_μB": [{"Cr": 1.97}, {"Cr": 2.86}], "their_moment_within_spheres_in_the_crystal_μB": [{"Cr": 1.38}, {"Cr": 1.38}]}, "structure": {"cell": {"a": 9.067, "b": 5.243, "c": 13.227, "beta": 103.43}, "sites": [["Sc", "8f", 0.0422, 0.0799, 0.889], ["Cr", "8f", 0.1083, 0.4057, 0.0749], ["Cr", "8f", 0.2306, 0.4213, 0.4251], ["Al", "4e", 0, 0.4258, 0.25], ["Al", "8f", 0.2456, 0.1605, 0.2508], ["C", "4c", 0.25, 0.25, 0], ["C", "8f", 0.087, 0.2614, 0.4998]], "relaxed_in": "r²SCAN", "starting_structure": "a calculated one from the Open Quantum Materials Database", "slab": {"atoms": 72, "thickness_A": 13.5, "surface_cell": {"a": 5.24, "b": 13.21, "gamma": 101.4}}}, "ground_state": {"method": "r²SCAN", "program": "dft", "energy_above_hull_meV_per_atom": 0, "magnetic_order": "antiferromagnetic"}, "notes_on_the_results": {"notes": ["The cut breaks 17.7 Sc–Cr (2.97 to 3.11 Å), 11.8 Cr–Cr (2.64 to 3.07 Å), 11.8 Sc–Al (3.09 to 3.26 Å), 8.8 Cr–C (1.97 to 1.99 Å), 5.9 Al–Al (2.62 Å), 5.9 Cr–Al (2.72 to 2.74 Å), 4.4 Sc–C (2.28 to 2.29 Å) and 1.5 Sc–Sc (3.31 Å) bonds per nm², for the two new faces together.", "Another cut of this face gives 2.31 J/m², as the mean of its two sides."]}, "run_times": {"this_property": ["The learned potential PET-OMat, first guess at the structure, which DFT may not use (24 atoms): 13 s on 4 vCPUs (AMD EPYC).", "The learned potential PET-OMat, screening and relaxations of candidate slabs, 3 runs (at most 96 atoms): from 53 s (1 face) to 3.5 min (15 faces) on 16 vCPUs, summing to 5.4 min.", "r²SCAN relaxation in a fixed cell, 5 runs (spin-polarised, cell with vacuum): from 2.0 min (24 atoms, 49 k-points, 5 steps) to 15 min (72 atoms, 21 k-points, 10 steps) on 16 vCPUs (Intel Xeon), summing to 47 min.", "r²SCAN single point, 8 runs (spin-polarised): from 3.8 min (24 atoms, 121 k-points, cell with vacuum) to 14 min (72 atoms, 55 k-points, cell with vacuum) on 16 vCPUs (Intel Xeon), summing to 70 min.", "Together these used 33 vCPU-hours.", "These runs were for 5 cuts of its faces together."]}}